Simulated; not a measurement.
{"formula": "K3Zn2SnF9", "space_group": "P-3m1", "property": "spin–orbit splittings at the band edges", "method": {"name": "r²SCAN with spin–orbit coupling", "program": "dft", "known_error": "In our tests on 11 semiconductors with no atom heavier than tellurium, r²SCAN's split-off energies were typically 5% under the measured ones (in Carrier and Wei, arXiv:cond-mat/0403409), while its gaps are usually too narrow, and its spin splittings have had only one test against measurement (Sakano et al., arXiv:1205.3005)."}, "notes": ["The bands, and so the gap, were made self-consistent with spin–orbit coupling, with no atom moved.", "The crystal has an inversion, which with time reversal keeps every level twofold, so no band's spins are split.", "The remaining notes are on the crystal's structure and ground state.", "The gap of a halide in r²SCAN is typically 25 to 35% too narrow, by our tests."], "values": {"r²SCAN_gap_without_the_coupling_eV": 3.57, "r²SCAN_gap_with_the_coupling_eV": 3.54, "valence_top_at": "H", "conduction_bottom_at": "A", "valence_spin_splitting_meV": 0, "valence_spin_splitting_coefficient_α_eV_Å": 0, "conduction_spin_splitting_meV": 0, "conduction_spin_splitting_coefficient_α_eV_Å": 0}, "structure": {"cell": {"a": 5.868, "c": 7.725}, "sites": [["K", "1a", 0, 0, 0], ["K", "2d", "1/3", "2/3", 0.2856], ["Zn", "2d", "1/3", "2/3", 0.8482], ["Sn", "1b", 0, 0, 0.5], ["F", "3e", 0.5, 0, 0], ["F", "6i", 0.1716, 0.8284, 0.7005]], "relaxed_in": "r²SCAN", "starting_structure": "a calculated one from the Alexandria database"}, "ground_state": {"method": "r²SCAN", "program": "dft", "energy_above_hull_meV_per_atom": 78, "magnetic_order": "none"}, "notes_on_the_results": {"notes": ["Without the coupling, neither edge is a threefold level that lies clear of the other bands, so no split-off energy is given."]}, "run_times": {"this_property": ["r²SCAN+SOC single point with band energies (15 atoms, 48 k-points, with a search for the band edges over many further k-points): 5 s on 16 vCPUs (AMD EPYC)."]}}